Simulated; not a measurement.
{"formula": "Cs3Ag2ZnF9", "space_group": "P4/mmm", "property": "electric field gradients and quadrupole couplings", "method": {"name": "r²SCAN", "program": "dft", "known_error": "In our tests on 74 crystals, 83 quadrupole couplings of various elements lay typically 10% from the measured ones, and within 25% four times in five, though small ones can be far off."}, "notes": ["The gradients are for atoms at rest. Vzz is the tensor's principal value of largest size. A coupling is the size of eQVzz/h, for the isotope's tabulated quadrupole moment Q (Stone, IAEA, INDC(NDS)-0833, 2021). A site's number counts its element's sites in the structure's order."], "caution": "The crystal's structure or ground state is in some doubt; see the notes after the results.", "values": {"sites": {"Cs1": {"Vzz_1e21_V_per_m2": 1.21, "asymmetry": 0.0, "isotope": "133Cs", "quadrupole_coupling_size_MHz": 0.1, "highest_NQR_line_MHz": 0.022}, "Cs2": {"Vzz_1e21_V_per_m2": 0.36, "asymmetry": 0.0, "isotope": "133Cs", "quadrupole_coupling_size_MHz": 0.03, "highest_NQR_line_MHz": 0.006}, "Ag": {"Vzz_1e21_V_per_m2": -4.97, "asymmetry": 0.0}, "Zn": {"Vzz_1e21_V_per_m2": -4.35, "asymmetry": 0.0, "Vzz_axis": "along c (towards a neighbouring F)", "isotope": "67Zn", "quadrupole_coupling_size_MHz": 12.8, "highest_NQR_line_MHz": 3.85}, "F1": {"Vzz_1e21_V_per_m2": 14.5, "asymmetry": 0.0}, "F2": {"Vzz_1e21_V_per_m2": 10.0, "asymmetry": 0.05}, "F3": {"Vzz_1e21_V_per_m2": 11.9, "asymmetry": 0.0}, "F4": {"Vzz_1e21_V_per_m2": 17.5, "asymmetry": 0.01}}}, "structure": {"cell": {"a": 4.329, "c": 13.267}, "sites": [["Cs", "1a", 0, 0, 0], ["Cs", "2g", 0, 0, 0.3404], ["Ag", "2h", 0.5, 0.5, 0.1719], ["Zn", "1d", 0.5, 0.5, 0.5], ["F", "1c", 0.5, 0.5, 0], ["F", "2e", 0, 0.5, 0.5], ["F", "2h", 0.5, 0.5, 0.3516], ["F", "4i", 0, 0.5, 0.1697]], "relaxed_in": "r²SCAN", "starting_structure": "a calculated one, made by putting other elements into a structure from the Materials Project or the Crystallography Open Database and relaxing it with the learned potential PET-OMat"}, "ground_state": {"method": "r²SCAN", "program": "dft", "energy_above_hull_meV_per_atom": 23, "magnetic_order": "none"}, "notes_on_the_results": {"notes": ["At Cs1, Cs2, Ag, F1, F2, F3 and F4, a coarser mesh of k-points may change the gradient by up to a quarter, or by 0.04 × 10²¹ V/m² where it is small.", "The remaining notes are on the crystal's structure and ground state.", "The ground state's Fermi level lies about 0.9 eV below a gap of about 3.3 eV, with 2 holes between them for every 15 atoms.", "By the formula's charges, there are holes on its Ag or its anions, which r²SCAN may spread too far. So the real crystal may have moments or a gap, as most other salts with such holes do in our calculations."]}, "run_times": {"this_property": ["r²SCAN single point with electric field gradients (15 atoms, 726 k-points): 14 s on 16 vCPUs (Intel Xeon).", "r²SCAN single point with electric field gradients (15 atoms, 384 k-points): 41 s on 4 vCPUs (Intel Xeon).", "Together these used 6.5 vCPU-minutes."]}}